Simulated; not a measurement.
{"formula": "Zr(HPO4)2", "space_group": "I4_1cd", "property": "lattice thermal conductivity", "of": {"temperature_K": 600}, "method": {"name": "the phonons' Boltzmann equation with three-phonon, four-phonon and isotope scattering, and wave-like tunnelling between branches, on forces from r²SCAN", "program": "The DFT code, phono3py 4.13 and FourPhonon 1.3, with our own scripts for the force constants", "known_error": "In our tests near 300 K, some in PBEsol, crystals that were too anharmonic for this method or had imaginary modes came out at 0.3 to 4 times the measured value."}, "notes": ["An element's sites are numbered in the order in which the structure lists them.", "Wavevectors q are in the reciprocal axes of the conventional cell.", "The remaining notes are on the crystal's structure and ground state.", "The gap in r²SCAN is typically 20 to 30% too narrow, by our tests."], "caution": "Some of these results are doubtful; see the notes after them.", "values": {"conductivity_W_per_m_K": null}, "structure": {"cell": {"a": 11.334, "c": 10.802}, "sites": [["Zr", "8a", 0, 0, 0], ["H", "16b", 0.2065, 0.2366, 0.3417], ["P", "16b", 0.0393, 0.1963, 0.2528], ["O", "16b", 0.0053, 0.1293, 0.865], ["O", "16b", 0.0173, 0.3177, 0.7475], ["O", "16b", 0.0199, 0.1293, 0.1333], ["O", "16b", 0.1789, 0.21, 0.261]], "relaxed_in": "r²SCAN", "starting_structure": "a measured one from the Crystallography Open Database"}, "ground_state": {"method": "r²SCAN", "program": "dft", "energy_above_hull_meV_per_atom": 2, "magnetic_order": "none"}, "notes_on_the_results": {"notes": ["The conductivity isn't settled, since at 600 K the calculated widths of its phonons are on average 61.2% of their frequencies, counting none as over 100%, and we trust this perturbation theory only up to 8%. Without four-phonon scattering, whose calculated rates are unsure once they are so high, the mean width would be 13.4%. The fitted force constants give no imaginary phonon.", "The solution itself came to 1.89 W/(m K), as a mean over directions. That and the figures below may be far off, and count as no values. In our tests, crystals that were too anharmonic mostly came out at 0.4 to 0.9 times their measured conductivities, but CuI at 4 times. The force constants were fitted to the forces in 36 randomly displaced supercells, with Born charges found by perturbation theory with r²SCAN.", "By direction, the solution came to 1.40 W/(m K) in the plane of a and b, and 2.87 along c.", "The heat capacity is 2.50 MJ/(m³ K). In displacements as large as classical thermal motion's, the cubic forces are 20% of the harmonic ones. The strongest bonds set that figure, which says little of a loosely held atom. Over all the modes, most of which carry little heat, the phonons' widths are on average 61.2% of their frequencies, and would be 13.4% without four-phonon scattering. Four-phonon collisions make 66% of the scattering of those that carry the heat.", "Half of the heat is carried by phonons below 145 cm⁻¹, and nine tenths below 325, in a spectrum that reaches 3634 and whose widest gap runs from 1276 to 3587. Half is carried by free paths of over 0.15 nm, in modes that hold 5.3% of the heat capacity. Half is carried by phonons that are faster than 1.9 km/s, and half by those that live longer than 0.08 ps. These medians follow whichever modes still carry the heat, so more scattering can raise them. Those figures are of the mean over directions. In the worst one, half of the heat is carried by modes that hold 1.8% of the heat capacity, and the carriers' velocities have a median component that way of 1.3 km/s, and their lifetimes a median of 0.09 ps. In the best, those are 3.2%, 1.7 km/s and 0.08 ps.", "By frequency, in steps of 100 cm⁻¹ from zero, the shares of the heat are 44, 18, 24, 9, 0 and 0%, with 5% above 600. By branch, counted from the lowest at each wavevector, the first 6 carry 8, 4, 7, 3, 3 and 3%, and the other 150 together 72%.", "These are the 8 modes with the largest shares of the heat on this mesh of 90 wavevectors, each with its number of equivalent wavevectors, its frequency, speed and lifetime, and their joint share: branch 3 at q = (1/3, 0, 1/5), ×8, 42 cm⁻¹, 4.4 km/s, 0.07 ps, 2.8%; branch 1 at q = (1/3, 0, 1/5), ×8, 21 cm⁻¹, 2.6 km/s, 0.17 ps, 2.2%; branch 3 at q = (1/3, 0, 2/5), ×8, 54 cm⁻¹, 2.7 km/s, 0.19 ps, 1.9%; branch 1 at q = (0, 0, 1/5), ×2, 12 cm⁻¹, 2.5 km/s, 0.68 ps, 1.3%; branch 2 at q = (0, 0, 1/5), ×2, 12 cm⁻¹, 2.5 km/s, 0.68 ps, 1.3%; branch 1 at q = (1/3, 0, 0), ×4, 15 cm⁻¹, 1.8 km/s, 0.35 ps, 1.3%; branch 4 at q = (1/3, 0, 1/5), ×8, 43 cm⁻¹, 3.5 km/s, 0.07 ps, 1.2%; branch 8 at q = (1/3, 0, 1/5), ×8, 63 cm⁻¹, 2.5 km/s, 0.09 ps, 1.1%. The modes nearest Γ also stand for the longer waves that the mesh misses, so their shares, and those of the lowest frequencies, depend on the mesh. The four-phonon rates are sampled at random, so the lifetime and share of a mode that is scattered mostly that way can be far off.", "It would be 10% higher without four-phonon scattering, the same with one isotope of each element, and the same by relaxation times. Tunnelling between modes gives 97% of it, or 1.8 W/(m K), which is left out of the shares of the heat above. In grains of 100 nm, whose walls scatter every phonon, it is 1.89 W/(m K), or 100% as much. That includes 1.8 W/(m K) of tunnelling, which was calculated again with the walls' scattering added to the modes' widths. Of the heat in those grains, tunnelling aside, half is carried below 146 cm⁻¹ and nine tenths below 325, and the lowest three branches carry 19%. With tunnelling, the conductivity within such a grain is 1.40 W/(m K) along a, 1.40 along b and 2.87 along c. Tunnelling isn't calculated again for the mean values without four-phonon scattering and with one isotope of each element, but is held at 1.8 W/(m K).", "By the fitted force constants, the lowest optical mode at Γ is 14 cm⁻¹, with 67% of its kinetic energy on O (23% on O2 and 20% on O3), 17% on P and 15% on Zr; and the lowest mode of the waves that double the cell, at the zone-boundary point q = (0, 0, 1), is 11 cm⁻¹, with 91% of its kinetic energy on O (38% on O3 and 35% on O1). Under 40 cm⁻¹ the fit can be off by tens of cm⁻¹, and can hide a weak instability. A mode can be low because its atoms are heavy, so these shares needn't show which atom is held most loosely.", "At 600 K its phonons are strongly damped. Heat then also shifts their frequencies, which is left out, and can change the value by a third or more. The widths and the four-phonon share may be too high, and the conductivity too low, since the crystal has stiff bonds, with phonons up to 3634 cm⁻¹, and where such bonds swing, as in a molecular ion, this method can overstate four-phonon scattering. Hydrogen's zero-point motion is large, and its effect on the force constants is left out. In our test, r²SCAN gave LiH 1.5 times its measured conductivity, and NaH 3 times a pressed pellet's.", "In its harmonic spectrum, by frozen waves, a mode at Γ or on the zone's boundary is too soft, beside the calculation's noise, to be sure of its frequency or that it's real."]}, "run_times": {"this_property": ["Drawing of randomly displaced supercells: 5 s on 4 vCPUs (Intel Xeon).", "r²SCAN single point, 40 runs: from 12 s (208 atoms, 2 k-points) to 65 s (208 atoms, 4 k-points) on 16 vCPUs, summing to 18 min.", "r²SCAN DFPT permittivity and Born charges with their ground state (52 atoms, 3×3×3 k-mesh, further k-points of its own for the field's response): 46 s on 16 vCPUs (Intel Xeon).", "phono3py and FourPhonon, phonon Boltzmann transport with three-phonon scattering and randomly sampled four-phonon processes, after a fit of force constants to given forces (52 atoms, 90 three-phonon q-points): 10 min on 16 vCPUs (AMD EPYC).", "Together these used 7.8 vCPU-hours."]}}